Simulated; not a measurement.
{"material": "Pt(111) on TiO₂-ended SrTiO₃(001) (cubic perovskite structure)", "family": "metal films on oxides and halides", "design": {"metal": "Pt(111)", "substrate": "SrTiO3(001):TiO2"}, "interface": "Pt(111) on TiO₂-ended SrTiO₃(001) (cubic perovskite structure)", "metal_structure": "fcc", "model": "A clean film on a clean face, at 0 K. It is strained to a common cell with at least six of its atoms to a layer, and never to a smaller one or a multiple of that, even where the two lattices match, so it usually meets the face at many different sites. The work of adhesion is the work to part them, or twice the metal's surface energy if that is less. The contact angle follows from it by the Young–Dupré equation.", "method": "r²SCAN+rVV10 with PAW at 450 eV, in the DFT code. The learned potential PET-MAD searched for the face's reconstruction and the film's placing, and DFT relaxed the lowest that it found, with the ceramic's lower half held and the film's outer layers rigid. There is no dipole correction. Each material's crystal and surface energy, and an insulator's band edges, were calculated once beforehand, and aren't among this design's timed runs.", "check_against_measurements": {"summary": "The work of adhesion was compared with published wetting, mostly read at second hand (Harding 1970, Ogino 1973, Li 1992, Gladkikh 2015, and others). Nearly all is of liquid drops, whose works were divided by 0.78, the median ratio of the liquids' measured tensions to the calculated surface energies. On 46 pairs, changes were 0.73 J/m² off, against 0.84 for predicting none, but changes of substrate alone were no better than predicting none, and Fe, Co and Ni on silica came out about 1 J/m² too low. So the least change is supported only for a change of metal. A single contact angle, fitted to all pairs, does better, at 0.60. Pairs that reacted in the laboratory were left out, though some are allowed here, such as Ti on MgO. The angle was not scored, and the height and the barrier are unchecked. Three pairs that were found later, on Y₂O₃ and BaTiO₃, were missed by 0.4 to 0.6 J/m², and leave those figures nearly as they are. Only 16 of the listed crystals were compared, so the rest are unchecked, as are films of Sb, Bi and compounds.", "properties": {"work of adhesion": {"bar": "missed, with an error in a change of 0.73 J/m² where at most 0.45 was allowed, and 73% of signs right where 80% were needed", "least_change_taken_as_resolved": "0.8 J/m²"}}, "failed": {"a work of adhesion's change between two substrates": "an error in a change of 0.68 J/m², against a bar of 0.45 and 0.60 for predicting no change"}}, "known_limit": "The work to part is the strained film's, while the metal's surface energy is the unstrained one. The contact angle, the cap on the work of adhesion and any interface energy therefore mix the two, and may be biased where the strain changes the film's area by over 5%, as it does in this cell. The size of that bias wasn't calculated.", "warnings": ["A barrier below about 1 eV may be no barrier at all, since r²SCAN's Fermi level stops near its own conduction edge, which lies up to 0.8 eV below HSE06's.", "There is no Hubbard U, and no spin unless the metal is a magnet, so electrons that pass to the oxide's cations are poorly described."], "work_of_adhesion_J_per_m2": 1.27, "work_to_part_J_per_m2": 1.27, "work_to_part_before_sides_relax_J_per_m2": 1.69, "work_to_part_by_PET_MAD_J_per_m2": 0.77, "contact_angle_degrees": 113, "metal_surface_energy_J_per_m2": 2.1, "ceramic_surface_energy_mean_of_both_faces_J_per_m2": 1.43, "first_layer_above_highest_ceramic_atom_angstrom": 2.24, "first_layer_to_nearest_ceramic_atom": {"Pt–Sr": {"least_angstrom": 4.48, "mean_angstrom": 4.66}, "Pt–O": {"least_angstrom": 2.17, "mean_angstrom": 2.78}, "Pt–Ti": {"least_angstrom": 2.63, "mean_angstrom": 2.97}}, "area_angstrom2": 75.9, "film_principal_strains": [-0.0073, -0.0448], "angle_as_laid_between_film_shortest_in_plane_bond_and_face_shortest_repeat_degrees": 14.0, "k_mesh": [5, 2, 1], "electron_barrier_with_HSE06_edges_eV": 0.88, "ceramic_HSE06_gap_on_its_mesh_eV": 3.36, "barrier_range_over_the_middle_atoms_eV": 0.29, "barrier_definition": "The bulk's HSE06 conduction edge, lined up on the electrostatic potential at the slab's middle atoms, less the slab's r²SCAN+rVV10 Fermi level. The range is the span of those atoms' line-ups. That span is between single sites of a thin, relaxed slab, and isn't the mean's error. In 101 test designs the innermost atoms alone moved the mean by at most about 0.25 eV.", "bulk_HSE06_and_r2SCAN_edges_seconds_on_16_CPUs": 19, "structure_relaxed_by_PET_MAD": {"cell_angstrom": [[3.897, 3.897, 0.0], [-11.691, 7.794, 0.0], [0.0, 0.0, 30.349]], "elements": ["Sr", "Sr", "Sr", "Sr", "Sr", "O", "O", "O", "O", "O", "Ti", "Ti", "Ti", "Ti", "Ti", "O", "O", "O", "O", "O", "O", "O", "O", "O", "O", "Sr", "Sr", "Sr", "Sr", "Sr", "O", "O", "O", "O", "O", "Ti", "Ti", "Ti", "Ti", "Ti", "O", "O", "O", "O", "O", "O", "O", "O", "O", "O", "Sr", "Sr", "Sr", "Sr", "Sr", "O", "O", "O", "O", "O", "Ti", "Ti", "Ti", "Ti", "Ti", "O", "O", "O", "O", "O", "O", "O", "O", "O", "O", "Pt", "Pt", "Pt", "Pt", "Pt", "Pt", "Pt", "Pt", "Pt", "Pt", "Pt", "Pt", "Pt", "Pt", "Pt", "Pt", "Pt", "Pt", "Pt", "Pt", "Pt", "Pt", "Pt", "Pt", "Pt", "Pt", "Pt", "Pt", "Pt", "Pt", "Pt", "Pt", "Pt", "Pt", "Pt", "Pt", "Pt", "Pt", "Pt", "Pt", "Pt", "Pt", "Pt", "Pt", "Pt", "Pt", "Pt", "Pt"], "positions_angstrom": [[-7.793, 7.795, 5.688], [-3.896, 3.898, 5.688], [-3.896, 7.795, 5.688], [-11.69, 7.795, 5.688], [0.001, 3.898, 5.688], [-5.846, 9.743, 5.5], [-1.949, 5.846, 5.5], [-5.846, 5.846, 5.5], [1.948, 1.948, 5.5], [-1.949, 1.948, 5.5], [-5.844, 9.743, 7.4], [-1.947, 5.846, 7.4], [-5.844, 5.846, 7.4], [-9.741, 9.743, 7.4], [-1.947, 1.949, 7.4], [-7.794, 9.743, 7.446], [-3.897, 5.846, 7.446], [-7.794, 5.846, 7.446], [0.0, 1.949, 7.446], [0.0, 5.846, 7.446], [-5.844, 7.794, 7.447], [-1.947, 3.897, 7.447], [-5.844, 3.897, 7.447], [-9.741, 7.794, 7.447], [1.95, 3.897, 7.447], [-7.794, 7.794, 9.417], [-3.897, 3.897, 9.417], [-3.897, 7.794, 9.417], [0.0, 0.0, 9.417], [0.0, 3.897, 9.417], [-5.846, 9.743, 9.417], [-1.949, 5.846, 9.417], [-5.846, 5.846, 9.417], [1.948, 1.948, 9.417], [-1.949, 1.948, 9.417], [-5.886, 9.741, 11.341], [-1.986, 5.837, 11.33], [-5.854, 5.81, 11.345], [1.933, 1.917, 11.33], [-1.983, 1.924, 11.359], [-7.781, 9.779, 11.301], [-3.886, 5.883, 11.298], [-7.776, 5.834, 11.45], [0.026, 1.934, 11.39], [-0.003, 5.849, 11.388], [-5.854, 7.81, 11.45], [-1.947, 3.919, 11.39], [-5.813, 3.907, 11.301], [-9.692, 7.803, 11.294], [1.946, 3.89, 11.39], [-7.825, 7.788, 13.318], [-3.905, 3.842, 13.335], [-3.898, 7.761, 13.328], [-7.853, 11.685, 13.328], [-0.033, 3.86, 13.326], [-6.004, 9.943, 13.342], [-2.062, 5.992, 13.363], [-5.656, 5.692, 13.342], [2.098, 1.829, 13.366], [-1.935, 1.962, 13.281], [-5.825, 9.67, 15.194], [-1.952, 5.734, 15.244], [-5.924, 5.872, 15.201], [-9.848, 9.73, 15.248], [-2.026, 1.861, 15.192], [-7.707, 9.808, 15.54], [-3.87, 6.019, 15.499], [-7.768, 5.833, 14.963], [0.027, 1.917, 15.085], [0.008, 5.845, 15.071], [-5.865, 7.826, 14.956], [-1.978, 3.92, 15.088], [-5.776, 3.991, 15.529], [-9.58, 7.818, 15.52], [1.952, 3.903, 15.066], [3.674, 4.381, 17.899], [-3.499, 13.446, 17.629], [1.098, 5.008, 17.875], [5.629, 6.347, 17.903], [-5.426, 11.496, 17.64], [-2.186, 8.168, 17.621], [2.414, 9.532, 17.904], [3.045, 6.962, 17.885], [-4.766, 8.879, 17.769], [-0.232, 10.13, 17.606], [0.455, 7.573, 17.907], [-2.812, 10.837, 17.771], [4.26, 6.226, 20.27], [-6.76, 11.427, 20.185], [1.641, 6.888, 20.269], [2.316, 4.276, 20.26], [-4.81, 13.372, 20.197], [-1.568, 10.157, 20.102], [-0.97, 7.551, 20.208], [3.592, 8.831, 20.273], [-4.212, 10.781, 20.118], [-3.513, 8.207, 20.116], [0.973, 9.502, 20.212], [-2.259, 12.73, 20.107], [4.808, 8.151, 22.582], [5.457, 5.553, 22.582], [2.21, 8.8, 22.582], [2.859, 6.202, 22.582], [3.509, 3.604, 22.582], [-1.038, 12.048, 22.582], [-0.388, 9.45, 22.582], [0.261, 6.852, 22.582], [-3.636, 12.698, 22.582], [-2.986, 10.1, 22.582], [-2.337, 7.502, 22.582], [-5.584, 10.749, 22.582], [3.942, 5.12, 24.849], [-3.203, 14.213, 24.849], [1.344, 5.769, 24.849], [5.89, 7.068, 24.849], [-5.152, 12.264, 24.849], [-1.904, 9.017, 24.849], [2.643, 10.316, 24.849], [3.292, 7.718, 24.849], [-4.502, 9.666, 24.849], [0.045, 10.966, 24.849], [0.694, 8.368, 24.849], [-2.553, 11.615, 24.849]]}, "structure_relaxed_by_DFT": {"cell_angstrom": [[3.897, 3.897, 0.0], [-11.691, 7.794, 0.0], [0.0, 0.0, 30.349]], "elements": ["Sr", "Sr", "Sr", "Sr", "Sr", "O", "O", "O", "O", "O", "Ti", "Ti", "Ti", "Ti", "Ti", "O", "O", "O", "O", "O", "O", "O", "O", "O", "O", "Sr", "Sr", "Sr", "Sr", "Sr", "O", "O", "O", "O", "O", "Ti", "Ti", "Ti", "Ti", "Ti", "O", "O", "O", "O", "O", "O", "O", "O", "O", "O", "Sr", "Sr", "Sr", "Sr", "Sr", "O", "O", "O", "O", "O", "Ti", "Ti", "Ti", "Ti", "Ti", "O", "O", "O", "O", "O", "O", "O", "O", "O", "O", "Pt", "Pt", "Pt", "Pt", "Pt", "Pt", "Pt", "Pt", "Pt", "Pt", "Pt", "Pt", "Pt", "Pt", "Pt", "Pt", "Pt", "Pt", "Pt", "Pt", "Pt", "Pt", "Pt", "Pt", "Pt", "Pt", "Pt", "Pt", "Pt", "Pt", "Pt", "Pt", "Pt", "Pt", "Pt", "Pt", "Pt", "Pt", "Pt", "Pt", "Pt", "Pt", "Pt", "Pt", "Pt", "Pt", "Pt", "Pt"], "positions_angstrom": [[-7.793, 7.795, 5.688], [-3.896, 3.898, 5.688], [-3.896, 7.795, 5.688], [-11.69, 7.795, 5.688], [0.001, 3.898, 5.688], [-5.846, 9.743, 5.5], [-1.949, 5.846, 5.5], [-5.846, 5.846, 5.5], [1.948, 1.948, 5.5], [-1.949, 1.948, 5.5], [-5.844, 9.743, 7.4], [-1.947, 5.846, 7.4], [-5.844, 5.846, 7.4], [-9.741, 9.743, 7.4], [-1.947, 1.949, 7.4], [-7.794, 9.743, 7.446], [-3.897, 5.846, 7.446], [-7.794, 5.846, 7.446], [0.0, 1.949, 7.446], [0.0, 5.846, 7.446], [-5.844, 7.794, 7.447], [-1.947, 3.897, 7.447], [-5.844, 3.897, 7.447], [-9.741, 7.794, 7.447], [1.95, 3.897, 7.447], [-7.794, 7.794, 9.417], [-3.897, 3.897, 9.417], [-3.897, 7.794, 9.417], [0.0, 0.0, 9.417], [0.0, 3.897, 9.417], [-5.846, 9.743, 9.417], [-1.949, 5.846, 9.417], [-5.846, 5.846, 9.417], [1.948, 1.948, 9.417], [-1.949, 1.948, 9.417], [-5.87, 9.74, 11.337], [-1.974, 5.84, 11.322], [-5.843, 5.817, 11.341], [1.947, 1.919, 11.321], [-1.964, 1.93, 11.346], [-7.789, 9.75, 11.294], [-3.892, 5.862, 11.29], [-7.786, 5.848, 11.441], [0.017, 1.947, 11.378], [-0.007, 5.847, 11.384], [-5.842, 7.802, 11.441], [-1.95, 3.912, 11.378], [-5.836, 3.901, 11.295], [-9.726, 7.798, 11.287], [1.953, 3.888, 11.384], [-7.822, 7.794, 13.327], [-3.902, 3.853, 13.335], [-3.89, 7.758, 13.332], [-7.834, 11.683, 13.329], [-0.024, 3.864, 13.319], [-6.0, 9.929, 13.321], [-2.068, 5.979, 13.337], [-5.662, 5.692, 13.322], [2.087, 1.82, 13.34], [-1.93, 1.962, 13.271], [-5.822, 9.676, 15.175], [-1.936, 5.746, 15.218], [-5.906, 5.861, 15.185], [-9.826, 9.741, 15.223], [-2.003, 1.876, 15.164], [-7.722, 9.79, 15.468], [-3.881, 5.982, 15.448], [-7.772, 5.826, 14.953], [0.019, 1.913, 15.078], [0.006, 5.84, 15.045], [-5.863, 7.816, 14.946], [-1.975, 3.908, 15.072], [-5.796, 3.966, 15.462], [-9.598, 7.806, 15.46], [1.952, 3.895, 15.037], [3.665, 4.364, 17.789], [-3.504, 13.421, 17.603], [1.084, 4.986, 17.791], [5.622, 6.328, 17.808], [-5.431, 11.474, 17.61], [-2.199, 8.153, 17.604], [2.406, 9.509, 17.809], [3.042, 6.943, 17.788], [-4.783, 8.857, 17.686], [-0.238, 10.107, 17.592], [0.451, 7.546, 17.783], [-2.821, 10.81, 17.681], [4.261, 6.262, 20.171], [-6.757, 11.464, 20.089], [1.656, 6.927, 20.158], [2.323, 4.314, 20.158], [-4.801, 13.402, 20.109], [-1.568, 10.183, 20.036], [-0.956, 7.574, 20.105], [3.612, 8.869, 20.18], [-4.198, 10.807, 20.052], [-3.511, 8.237, 20.059], [0.982, 9.527, 20.111], [-2.246, 12.761, 20.037], [4.811, 8.169, 22.466], [5.46, 5.57, 22.466], [2.213, 8.818, 22.466], [2.862, 6.22, 22.466], [3.512, 3.622, 22.466], [-1.035, 12.066, 22.466], [-0.385, 9.468, 22.466], [0.264, 6.87, 22.466], [-3.633, 12.715, 22.466], [-2.984, 10.117, 22.466], [-2.334, 7.519, 22.466], [-5.582, 10.767, 22.466], [3.945, 5.138, 24.733], [-3.2, 14.231, 24.733], [1.347, 5.787, 24.733], [5.893, 7.086, 24.733], [-5.148, 12.282, 24.733], [-1.901, 9.035, 24.733], [2.646, 10.334, 24.733], [3.295, 7.736, 24.733], [-4.499, 9.684, 24.733], [0.048, 10.983, 24.733], [0.697, 8.385, 24.733], [-2.55, 11.633, 24.733]]}, "notes_on_the_results": {"warnings": ["The ceramic's highest atom, from which the height is taken, is one O that stands 0.22 Å higher than the top of the bare face. It needn't have risen alone."]}, "run_times": ["search of a film's placings with PET-MAD (123 atoms): 110 s on 16 vCPUs (Intel Xeon).", "r²SCAN+rVV10 relaxation of a slab, 5 runs (48 to 123 atoms): 144 to 477 s each on 16 vCPUs (AMD EPYC, Intel Xeon).", "r²SCAN+rVV10 levels of a slab (123 atoms): 114 s on 16 vCPUs (AMD EPYC)."]}